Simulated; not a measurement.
{"material": "amorphous Nd₀.₅Zn₀.₅O₀.₉₁N₀.₂₃ on monolayer WSe₂", "family": "amorphous insulators on monolayer channels", "design": {"channel": "WSe2", "host": "Zn", "guest": "Nd", "share": 0.5, "nitrogen": 0.2}, "what": "band alignment of amorphous Nd₀.₅Zn₀.₅O₀.₉₁N₀.₂₃ and monolayer WSe₂, as the mean of 16 stacks", "method": "A stack is periodic, with one perfect trigonal prismatic sheet of 12 formula units between the two faces of a film of the insulator. The film was melted and quenched alone by the learned potential PET-MAD, with every mass set to 25 u, and four hydrogens on each face, which extra anions balance (two H₂O in an oxide). Restraints kept it within 21 Å, the anions apart, and each hydrogen on an anion near its face. That potential, with D3's dispersion, laid the sheet on the film and set the stack's height. Then r²SCAN+rVV10 relaxed its atoms for up to about eight steps at Γ, and r²SCAN at one other k-point lined up the sheet and the film's middle by the potentials at their atoms. The insulator's edges are medians over 5 cells of the glass alone, which PET-MAD quenched and r²SCAN relaxed. They are from PBE0 with 1/ε∞ of exact exchange, in one snapshot of PET-MAD's zero-point and 300 K vibrations. The sheet is cut from the 2H crystal, as r²SCAN+rVV10 relaxes that. Its edges are the free sheet's in HSE06, each moved as spin–orbit coupling moves r²SCAN's. The code is our DFT code, but for the crystal, the spin–orbit shifts and the glass's ε∞, which are VASP's. The optical permittivity is from r²SCAN in VASP.", "check_against_measurements": {"summary": "This method failed its check, against 20 barriers for holes by photoemission on MoS₂ and WS₂ of one or more layers. A change of insulator was 1.31 eV off (root mean square), where 0.5 was allowed and predicting no change gives 1.28. The values were 1.0 eV off, and the worst, one each of TiO₂ and ZnO, 2.5 eV. Three changes of channel on silica were 0.95 eV off, against 0.57. Six conduction edges by internal photoemission were from 0.4 eV too low to 1.4 eV too high. These figures are from before hydrogen was tethered to the anions in the melt. The channel's gap, which the barrier for electrons subtracts, is unchecked, as are the density, the permittivity and the bonds.", "properties": {}}, "known_limit": "Where our DFT code holds a lanthanide's 4f shell in the core, it uses pslibrary's PAW files with an added f projector. That projector was set by agreement with VASP, so a repeat in VASP isn't wholly independent.", "caveats": ["The barriers rest on the dipoles of the film's faces, which the potential and the assumed amount of hydrogen set, and the standard errors leave that out. The potential feels no long-range field, and nothing keeps a film unpolarised. So a stack's barriers are for the film's middle, between faces whose own can differ by 2 eV. An insulator that is grown on a sheet may meet it quite differently, and its screening of the sheet's gap isn't included.", "A stack has a gap if r²SCAN gives it over 0.3 eV at its one k-point. The others are averaged in, and the mean is unsound if they are the majority.", "The learned potential treated Nd as La. DFT has Nd with its 4f shell in the core, so the edges leave out any 4f levels.", "By our own rule, a cell is partly crystallised if its cations' strongest Bragg peak is over half a perfect crystal's. Glassy ones have 0.15 to 0.4 of it, and some lie between.", "The hybrid's gaps of these glasses can miss those of real films by about 2 eV either way. Silica's is 9.9 eV against a measured 8.9 (Afanas'ev and Stesmans, 2000).", "The quick quench leaves defects in some films, such as molecules of water, or silicon with under four anions."], "percent_of_stacks_with_a_gap": 81.25, "channel_gap_ev": 1.763, "values": {"electron_barrier_ev": 1.519, "hole_barrier_ev": -0.146, "insulator_gap_ev": 3.136, "density_g_cm3": 6.185, "optical_permittivity": 4.649}, "standard_errors_of_sampling": {"electron_barrier_ev": 0.123, "hole_barrier_ev": 0.122, "insulator_gap_ev": 0.07, "density_g_cm3": 0.027, "optical_permittivity": 0.048}, "standard_deviation_between_stacks_ev": 0.461, "with_the_glass_edges_from": {"r2scan": {"electron_barrier_ev": 1.066, "hole_barrier_ev": -0.866}, "hse06": {"electron_barrier_ev": 1.349, "hole_barrier_ev": -0.311}, "dielectric_dependent_pbe0_at_rest": {"electron_barrier_ev": 1.58, "hole_barrier_ev": -0.114}}, "partly_crystallised_but_counted_with_the_rest": {"stacks": "0 of 16", "cells_of_the_glass": "0 of 5"}, "estimate_for_four_sheets": {"how": "No such stack was calculated. Four free sheets' edges are placed by the potentials at their outermost sheet's atoms, in the monolayer's line-up. They are from a 6×6 k-mesh, which can widen the gap by about 0.1 eV.", "electron_barrier_ev": 1.635, "hole_barrier_ev": -0.089, "channel_gap_ev": 1.59}, "definitions": "The barrier for holes is the channel's valence edge less the insulator's, and that for electrons is the insulator's conduction edge less the channel's. By our own rule, the glass's valence edge passes over one filled level for every 20 anions, which in oxides usually puts it 0.2 to 0.7 eV under the highest, and with nitrogen can put it further. Its conduction edge passes over up to as many empty levels that are spread over fewer than ten atoms.", "run_times": ["r²SCAN and HSE06 on the channel in our DFT code, 2 runs (3 to 12 atoms): 24 to 45 s each on 16 vCPUs (AMD EPYC, Intel Xeon).", "melt, quench and vibrations of the glass with PET-MAD, 6 runs (111 atoms): 987 to 1,291 s each on 4 vCPUs (Intel Xeon).", "r²SCAN relaxation of the glass in our DFT code, with no result: 482 s on 16 vCPUs (AMD EPYC).", "r²SCAN relaxation of the glass in our DFT code, 5 runs (111 atoms): 195 to 603 s each on 16 vCPUs (AMD EPYC).", "levels of the glass in our DFT code, once with HSE06 and twice with dielectric-dependent PBE0, 5 runs (111 atoms): 433 to 662 s each on 16 vCPUs (AMD EPYC, Intel Xeon).", "melt and quench of the film with PET-MAD, 16 runs (144 atoms): 1,011 to 2,957 s each on 4 vCPUs (AMD EPYC, Intel Xeon).", "relaxation of the sheet on the film with PET-MAD and D3, 16 runs (180 atoms): 258 to 596 s each on 4 vCPUs (AMD EPYC, Intel Xeon).", "r²SCAN+rVV10 relaxation of the stack in our DFT code, 16 runs (180 atoms): 125 to 251 s each on 16 vCPUs (AMD EPYC)."]}